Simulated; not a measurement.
{"formula": "Na3LiF4", "space_group": "Cmmm", "property": "relaxed structure and formation energy", "method": {"name": "r²SCAN", "program": "dft", "known_error": "On oxides and halides in our tests, it missed measured formation enthalpies by 0.07 eV per atom and volumes by 1% on average. Its competing phases and elements may have used any of our builds. Put on one zero, their energies agreed within 0.13 meV per atom in nine of ten, but about one magnetic run in fifty ended in another state."}, "notes": ["A learned potential took the relaxation's first steps, and DFT finished it. No distortion of lower symmetry was looked for, except any that an order of spins or orbitals brings, so the crystal may be unstable against one.", "The hull is built from a list of measured and predicted phases of these elements, in the same method. Most of those were relaxed by a learned potential and then loosely by DFT, which in a few left the potential's cell as it was.", "A label such as Na1 counts that element's sites, in the structure's order.", "The formation energy is relative to bcc Na, bcc Li and F₂ molecules.", "The gap of a halide in r²SCAN is typically 25 to 35% too narrow, by our tests."], "caution": "Some of these results are doubtful; see the notes after them.", "structure": {"cell": {"a": 6.331, "b": 8.919, "c": 3.159}, "sites": [["Na", "2a", 0, 0, 0], ["Na", "4f", 0.25, 0.25, 0.5], ["Li", "2b", 0.5, 0, 0], ["F", "4h", 0.2654, 0, 0.5], ["F", "4i", 0, 0.2603, 0]], "relaxed_in": "r²SCAN", "before_relaxation": {"source": "a calculated one from the Alexandria database", "space_group": "Cmmm", "cell": {"a": 6.459, "b": 9.101, "c": 3.216}, "sites": [["Na", "2a", 0, 0, 0], ["Na", "4f", 0.25, 0.25, 0.5], ["Li", "2b", 0.5, 0, 0], ["F", "4h", 0.2657, 0, 0.5], ["F", "4i", 0, 0.2598, 0]]}}, "values": {"formation_energy_eV_per_atom": -2.968, "energy_above_hull_meV_per_atom": 38, "cohesive_energy_eV_per_atom": 4.01, "band_gap_eV": 7.65, "gap_is_direct": true, "least_direct_gap_eV": 7.65, "density_g_per_cm3": 2.83, "volume_Å3_per_atom": 11.15, "magnetic_order": "none", "dimensions_of_bonding": 3, "is_polar": false, "nearest_neighbours_Å": {"Li–F": 2.14, "Na–F": 2.23}, "neighbours": {"Na1": "6 F (4 at 2.31 and 2 at 2.32 Å) [NaF₆ octahedron, angles 86 to 94°]", "Na2": "6 F (2 at 2.23 and 4 at 2.24 Å) [NaF₆ octahedron, angles 86 to 94°]", "Li": "6 F (2 at 2.14 and 4 at 2.17 Å) [LiF₆ octahedron, angles 86 to 94°]", "F1": "2 Li at 2.17 Å and 4 Na (2 at 2.23 and 2 at 2.31 Å)", "F2": "1 Li at 2.14 Å and 5 Na (4 at 2.24 and 1 at 2.32 Å)"}, "shortest_distances_of_other_pairs_Å": {"Na–Na": 3.16, "Na–Li": 3.16, "Li–Li": 3.16}, "lowest_mixture_of_other_formulas": [{"formula": "NaF", "space_group": "Fm-3m", "share_of_atoms": 0.75, "formation_energy_eV_per_atom": -2.951, "structure_is_from": "the Materials Project"}, {"formula": "LiF", "space_group": "Fm-3m", "share_of_atoms": 0.25, "formation_energy_eV_per_atom": -3.171, "structure_is_from": "the Materials Project"}], "energy_above_that_mixture_meV_per_atom": 38}, "notes_on_the_results": {"notes": ["Through its 6 F, Na1 shares edges with 10 Na and 2 Li, and corners with 6 Li. Through its 6 F, Na2 shares edges with 8 Na and 4 Li, and corners with 6 Na (Na–F–Na 175°). Through its 6 F, Li shares edges with 10 Na and 2 Li, and corners with 6 Na.", "Learned potentials relaxed some other structures of this formula and put them higher, and DFT didn't calculate them, so one may still be lower. The nearest is in space group C2/m, and is estimated to lie about 50 meV per atom higher.", "The relaxed crystal is itself among the listed phases, one from Alexandria.", "No moments survive from a start with parallel spins.", "The band gap is direct, at Γ."]}, "run_times": {"relaxation_and_ground_state": ["The learned potential PET-MAD, first guess at the structure, which DFT may not use (8 atoms): 13 s on 4 vCPUs (AMD EPYC).", "r²SCAN single point, 2 runs (8 atoms): 9 s (120 k-points, spin-polarised) and 13 s (432 k-points) on 4 vCPUs (Intel Xeon).", "r²SCAN relaxation (8 atoms, 120 k-points, 5 steps): 12 s on 4 vCPUs (Intel Xeon).", "r²SCAN single point with band energies, 2 runs (8 atoms, 120 k-points): 4 s (bands at 4 k-points) and 12 s (bands at 124 k-points) on 4 vCPUs (Intel Xeon).", "Together these used 4.2 vCPU-minutes."]}}